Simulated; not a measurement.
{"formula": "BiInSe2", "space_group": "R3m", "property": "surface energy and band edges", "of": {"face": "(0 1 -1 2)", "terminations": ["half a plane of In, with Se at 1.56 Å beneath it as cut", "half a plane of In, with Se at 0.61 Å beneath it as cut"]}, "method": {"name": "r²SCAN+rVV10 on a slab, with HSE06 for the band edges that are marked so", "program": "dft", "known_error": "In our tests on ten faces, ionisation energies were on average 0.4 eV off in HSE06 and 0.8 in r²SCAN, and up to 1.1 and 1.7 too low (MgO), and seven faces' affinities 0.3 and 0.4 eV off on average, and up to 0.9 and 1.2; the surface energy is untested."}, "notes": ["The band edges are the crystal's own, and leave out the face's states in the gap, which either side may hold.", "The cut leaves half of one plane on each side, and a face that ends in a whole plane can have very different values.", "The cut breaks 8.8 In–Se (3.03 to 3.47 Å) and 5.9 Bi–Se (2.89 to 3.03 Å) bonds per nm², for the two new faces together.", "The slab's two sides differ, so its energy and stress are their means, and any pair of numbers is in the order of the terminations.", "The slab is bare and stoichiometric. A learned potential (PET-OMat) chose its cut and starting positions, from which r²SCAN+rVV10 relaxed it, with its middle held. A reconstruction may have been missed.", "The remaining notes are on the crystal's structure and ground state.", "The ground state's two gaps alone don't show whether spin–orbit coupling has inverted the bands.", "Without spin–orbit coupling, the gap in r²SCAN+rVV10 of a compound of Pb, Bi or Po can be far wider than the real one, as it is in PbTe and Bi₂Te₃.", "With spin–orbit coupling a gap in r²SCAN+rVV10 is usually too narrow, unless the bands are inverted, so it needn't be nearer the real one than the gap without."], "caution": "Some of these results are doubtful; see the notes after them.", "structure": {"cell": {"a": 4.157, "c": 23.44}, "sites": [["Bi", "3a", 0, 0, 0], ["In", "3a", 0, 0, 0.1759], ["Se", "3a", 0, 0, 0.4023], ["Se", "3a", 0, 0, 0.5879]], "relaxed_in": "r²SCAN+rVV10", "starting_structure": "a calculated one from the Alexandria database", "slab": {"atoms": 56, "thickness_A": 24.1, "surface_cell": {"a": 4.16, "b": 16.35, "gamma": 90.0}}}, "values": {"mean_surface_energy_J_per_m2": 0.44, "ionisation_energy_eV": [4.35, 4.48], "electron_affinity_eV": [3.82, 3.96], "ionisation_energy_hse06_eV": [4.34, 4.5], "electron_affinity_hse06_eV": [3.74, 3.89], "empty_surface_states_below_conduction_bottom_eV": 0.4, "mean_tensile_surface_stress_averaged_over_directions_N_per_m": 0.3, "outer_atoms_move_out_from_slab_middle_A": [{"In": -0.41}, {"In": -0.26}]}, "ground_state": {"method": "r²SCAN+rVV10", "program": "dft", "energy_above_hull_meV_per_atom": 115, "magnetic_order": "none"}, "notes_on_the_results": {"notes": ["The values leave out spin–orbit coupling, which takes the crystal's gap from 0.53 to 0.21 eV, and can move both band edges. If it inverts the bands, the real face may have states that cross the gap.", "Another cut of this face, which the learned potential puts about as low or lower, wasn't calculated to the end or failed a check.", "The remaining notes are on the crystal's structure and ground state.", "Another structure of this formula, one built by analogy with a form of TlBiSe₂, in space group R-3m, lies 26 meV per atom below the crystal."]}, "run_times": {"this_property": ["The learned potential PET-OMat, first guess at the structure, which DFT may not use (4 atoms): 7 s on 4 vCPUs (AMD EPYC).", "The learned potential PET-OMat, screening and relaxations of candidate slabs, 5 runs (at most 128 atoms): from 32 s (1 face) to 1.8 min (13 faces) on 16 vCPUs, summing to 4.7 min.", "r²SCAN+rVV10 single point, 26 runs: from 26 s (12 atoms, 169 k-points, cell with vacuum) to 8.1 min (64 atoms, 39 k-points, cell with vacuum) on 16 vCPUs, summing to 54 min.", "r²SCAN+rVV10 single point, 14 runs: from 6 s (4 atoms, 245 k-points) to 2.3 min (4 atoms, 1,729 k-points) on 4 vCPUs, summing to 7.8 min.", "r²SCAN+rVV10 relaxation in a fixed cell, 2 runs (12 k-points, cell with vacuum, 6 steps): 66 s (40 atoms) and 85 s (56 atoms) on 16 vCPUs (AMD EPYC).", "r²SCAN+rVV10 single point with band energies (56 atoms, 14 k-points, bands at 21 k-points, cell with vacuum): 5.6 min on 16 vCPUs (Intel Xeon).", "r²SCAN+rVV10 single point with band energies (4 atoms, 196 k-points, bands at 1 k-point): 4 s on 4 vCPUs (AMD EPYC).", "HSE06 single point with band energies (4 atoms, 196 k-points, bands at 7 k-points): 24 s on 16 vCPUs (AMD EPYC).", "HSE06 single point (40 atoms, 4 k-points, cell with vacuum): 4.5 min on 16 vCPUs (Intel Xeon).", "Together these used 20 vCPU-hours.", "These runs were for 10 cuts of its faces together."]}}